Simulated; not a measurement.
{"formula": "Ti4Mn2In5", "space_group": "P2/m", "property": "relaxed structure and formation energy", "method": {"name": "r²SCAN", "program": "dft", "known_error": "On magnetic metals in our tests, it missed measured formation enthalpies by 0.08 eV per atom and volumes by 2% on average. Its competing phases and elements may have used any of our builds. Put on one zero, their energies agreed within 0.13 meV per atom in nine of ten, but about one magnetic run in fifty ended in another state."}, "notes": ["A learned potential took the relaxation's first steps, and DFT finished it. No distortion of lower symmetry was looked for, except any that an order of spins or orbitals brings, so the crystal may be unstable against one.", "In our tests the cohesive energies of 22 transition metals missed by 0.4 eV per atom on average, and a compound carries its elements' errors in proportion.", "The states at the Fermi level are averaged over about 0.1 eV.", "A label such as Ti1 counts that element's sites, in the structure's order.", "Our list of phases has no other structure of this formula, so none was compared.", "r²SCAN can give a metal moments that are too large, or that the real one lacks, and can choose the wrong order."], "values": {"formation_energy_eV_per_atom": -0.195, "energy_above_hull_meV_per_atom": 45, "cohesive_energy_eV_per_atom": 3.58, "band_gap_eV": 0.0, "states_at_fermi_level_per_eV_per_atom": 0.53, "unenhanced_sommerfeld_coefficient_mJ_per_K2_per_mol_of_atoms": 1.24, "density_g_per_cm3": 6.99, "volume_Å3_per_atom": 18.91, "magnetic_order": "antiferromagnetic", "kind_of_order_is_decided_in_this_method": true, "net_moment_μB_per_formula_unit": 0.0, "dimensions_of_bonding": 3, "is_polar": false, "nearest_neighbours_Å": {"Ti–Mn": 2.59, "Mn–In": 2.77, "Ti–In": 2.96}, "neighbours": {"Ti1": "2 Mn at 2.59 Å (73° apart), 8 In at 2.96 to 3.09 Å and 2 Ti at 3.10 Å", "Ti2": "4 Mn (2 at 2.62 and 2 at 2.64 Å), 6 In (2 at 3.09, 2 at 3.12 and 2 at 3.14 Å) and 2 Ti at 3.10 Å", "Mn": "6 Ti (2 at 2.59, 2 at 2.62 and 2 at 2.64 Å), 3 Mn (1 at 2.60 and 2 at 3.10 Å) and 2 In at 2.77 and 2.83 Å", "In1": "4 Ti at 2.96 Å and 6 In (2 at 3.02, 2 at 3.03 and 2 at 3.10 Å)", "In2": "1 Mn at 2.83 Å, 5 In at 3.03 to 3.32 Å and 6 Ti (2 at 3.09, 2 at 3.12 and 2 at 3.14 Å)", "In3": "1 Mn at 2.77 Å, 6 Ti (2 at 3.01, 2 at 3.08 and 2 at 3.09 Å) and 5 In at 3.02 to 3.32 Å"}, "lowest_mixture_of_other_formulas": [{"formula": "Ti2In5", "space_group": "P4/mbm", "share_of_atoms": 0.477, "formation_energy_eV_per_atom": -0.251, "structure_is_from": "the Materials Project"}, {"formula": "Ti2MnIn", "space_group": "F-43m", "share_of_atoms": 0.455, "formation_energy_eV_per_atom": -0.263, "structure_is_from": "the Materials Project"}, {"formula": "Mn", "share_of_atoms": 0.068}], "energy_above_that_mixture_meV_per_atom": 45}, "structure": {"cell": {"a": 7.462, "b": 3.098, "c": 9.031, "beta": 94.87}, "sites": [["Ti", "2m", 0.3002, 0, 0.1507], ["Ti", "2m", 0.2969, 0, 0.5677], ["Mn", "2n", 0.4209, 0.5, 0.3664], ["In", "1b", 0, 0.5, 0], ["In", "2n", 0.0399, 0.5, 0.3364], ["In", "2n", 0.3552, 0.5, 0.8633]], "relaxed_in": "r²SCAN", "before_relaxation": {"source": "a calculated one from the Open Quantum Materials Database", "space_group": "P2/m", "cell": {"a": 7.393, "b": 3.082, "c": 8.924, "beta": 95.65}, "sites": [["Ti", "2m", 0.3112, 0, 0.1667], ["Ti", "2m", 0.3138, 0, 0.5608], ["Mn", "2n", 0.4204, 0.5, 0.3644], ["In", "1b", 0, 0.5, 0], ["In", "2n", 0.039, 0.5, 0.3385], ["In", "2n", 0.3511, 0.5, 0.8616]]}}, "notes_on_the_results": {"notes": ["The hull is built from a list of measured and predicted phases of these elements, in the same method. Most of those were relaxed by a learned potential and then loosely by DFT, which in a few left the potential's cell as it was. Where a further search of such a phase's structure and magnetic order ended lower and lowers the hull, that result counts.", "The formation energy is relative to ω-Ti (lower in r²SCAN than its usual form), antiferromagnetic δ-Mn (lower in r²SCAN than its usual form) and tetragonal In."]}, "run_times": {"relaxation_and_ground_state": ["The learned potential PET-OMat, first guess at the structure, which DFT may not use (11 atoms): 8 s on 4 vCPUs (Intel Xeon).", "r²SCAN single point (11 atoms, 48 k-points, spin-polarised): 51 s on 4 vCPUs (AMD EPYC).", "r²SCAN single point (11 atoms, 216 k-points, spin-polarised, light settings): 27 s on 16 vCPUs (AMD EPYC).", "r²SCAN relaxation, 7 runs: from 18 s (11 atoms, 180 k-points, 8 steps) to 85 s (22 atoms, 100 k-points, spin-polarised, 10 steps) on 16 vCPUs (AMD EPYC), summing to 5.1 min.", "r²SCAN single point (11 atoms, 216 k-points, light settings): 19 s on 4 vCPUs (AMD EPYC).", "r²SCAN single point, 25 runs (spin-polarised): from 12 s (11 atoms, 216 k-points, light settings) to 53 s (22 atoms, 120 k-points, light settings) on 16 vCPUs (AMD EPYC), summing to 11 min.", "r²SCAN single point with band energies (22 atoms, 240 k-points, bands at 179 k-points, spin-polarised): 1.7 min on 16 vCPUs (AMD EPYC).", "Together these used 5.0 vCPU-hours."]}}